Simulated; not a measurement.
{"title": "A matched pair for the selective deposition of Ru: RuO₄, with BuSH as the inhibitor, on TiN(100) and on SiO₂", "precursor": "RuO₄ [ruthenium tetroxide]", "inhibitor": "BuSH [butanethiol]", "co-reactant": "H₂ [hydrogen]", "series": ["Selective deposition: each precursor, after BuSH [butanethiol], on two surfaces. The first is bare TiN(100), and the second is amorphous SiO₂ with 4.1 OH per nm²", "Selective deposition: RuO₄ [ruthenium tetroxide], after each inhibitor, on two surfaces. The first is bare TiN(100), and the second is amorphous SiO₂ with 4.1 OH per nm²"], "method": "Plane-wave PAW DFT, on periodic slabs. Learned potentials quenched any glass and proposed the poses and paths, and r²SCAN+rVV10 refined the lowest, so it gives the structures, bond lengths and charges. The other functionals' energies are single points on those structures, with hybrids only where the slab has a gap. A lower pose or path may exist, and only a few sorts of first reaction were searched. On a layer those were up to three sorts at what is left of the surface, and one attack on the inhibitor.", "known_errors": "Such calculations failed our test of whether they predict a measured selectivity. A kinetic rule, which we fixed beforehand, turned their energies into a call of growth on one surface, on the other, or with no selectivity. It was right for 22 of 50 published cases (44%), where always saying “no selectivity” is right for 25. Of the 25 selective cases it got 6 and had 3 backwards, and it called 9 of the other 25 selective. Where all the functionals agreed it was right for 19 of 38. On 24 further cases it got 11, as does that same guess. This tests the slabs, the energies and that rule together, and says nothing of any one energy's accuracy. The simpler comparisons of rates that are given here weren't tested themselves, and neither they nor the methods' agreement should be read as a forecast of whether or where a film grows. Each surface is one small, ideal patch, which is taken to stay as it is. A rate is that of the most reactive site that was found, however scarce, so a face with few such sites can seem as reactive as one with many. Steps, grain boundaries, dirt, later reactions, the precursor's decomposition in the gas and the growth of nuclei are left out, so a ratio of first steps' rates isn't a film's selectivity. This method's transition states missed our check against measurements: r²SCAN+rVV10 put 18 of 19, mostly of small molecules on silicon and metals, lower against the gas than experiments do, and was off by 0.38 eV on average (76% of their mean size, or 3.7 decades in a rate at 250 °C), and rev-vdW-DF2 by 0.30 eV (59%). A second check judged r²SCAN+rVV10's mean errors by pass marks that we fixed beforehand. Its measurements are mostly of small molecules, and its desorptions mostly of weakly bound ones, near 200 K. The 55 free-energy barriers to desorption from metals were 22% off, mostly too high, which passes, but is no better than guessing one value for all (rev-vdW-DF2 was 30% off, mostly too low, and misses). Without Au and Ag r²SCAN+rVV10's error is 32%, which would miss. The 31 on bare oxides and graphite were 18% off, which passes (rev-vdW-DF2 was 29% off, and misses). The 20 prefactors of desorption were 1.5 decades off, mostly too high, which only just passes, but is no better than guessing one value for all. The 16 free-energy barriers to a first reaction on metals were 26% off, mostly too low, which misses (rev-vdW-DF2 was 26% off, mostly too low, and misses). The 14 free-energy barriers to a layer's decomposition on metals were 51% off, mostly too high, which misses, and is no better than guessing one value for all (rev-vdW-DF2 was 50% off, and misses). The worst was four times too high, in a perfect layer that left its fragments no free site, and 3 more layers gave no value. The 10 chances that a precursor reacts at a collision were 4.2 decades off, too high in 8, which misses, and is no better than guessing one value for all (rev-vdW-DF2 was 4.0 decades off, too high in 8, and misses). About half of those references are our estimates from the dose that saturates a face, whereas the calculation is for its best site. The 12 chances that H₂ or CH₄ reacts at a collision with a metal were 1.6 decades off, too high in 12, which passes (rev-vdW-DF2 was 1.0 decades off, too high in 10, and passes). The 43 full layers' densities were 27% off, which misses. On metals the outcome was right for 42 of 43 molecules that react on heating, and 18 of 27 that leave whole, which misses. Another 5 of its slowest cases hadn't ended. No rate was checked for a precursor of Mo, Ru or Hf, on a native oxide, or for any precursor on a layer. The SiO₂ slab isn't in its lowest form. The values here count from the slab as it was prepared, unless they say otherwise.", "definitions": "Energies are electronic ones, in eV, with no zero-point term. A binding energy, a top and a reaction energy count from the surface and the molecule apart, and are negative where they lie lower. A reaction's top is its highest saddle, or what stands in for one, and its products may lie higher still. Its barrier is that top above the whole molecule's bound state, as it's given. No barrier was searched between that state and the gas or a path's start, so the desorption barrier is taken as the binding's size. A reaction's values are those of the site where its path was followed, and its product may lie lower at another. A table of the fastest reaction's rates takes each method's own fastest at each temperature. But on a layer each reaction's way in from the gas was followed too, and gives the top where it's the harder step. A layer's loss counts from the intact layer, with any co-reactant apart. It's that of one of the better-held molecules, so a weaker one may go sooner, and the last ones later. A method that has no value for it is given r²SCAN+rVV10's in the fates. Those and the uptakes are a freshly dosed layer's, before any co-reactant. A star marks what is bound to the surface, and ·H a molecule or ligand that has taken up a hydrogen.", "rates": {"about": "Rates are by transition-state theory, from each named method's energies on r²SCAN+rVV10's structures, with a value for each temperature. The spread is the range of the methods' logarithms. rev-vdW-DF2 and optB88-vdW are close kin, so their agreement shows little. Gases are ideal, with their translation, rigid rotation, symmetry number and spin. Calculated vibrations are r²SCAN+rVV10's harmonic ones, of the whole molecule and of the surface's light atoms that it engages. A small imaginary one counts as real, and any under 50 cm⁻¹ is raised to that. Vibrations from the clean face are r²SCAN+rVV10's harmonic ones for the same sort of state without the inhibitor, so they leave out any entropy that crowding takes. Estimated vibrations come from a rule of ours, which turns a gas's rigid motions into soft vibrations and is fitted to calculated ones, so their prefactors are only typical ones. On 919 calculated states, most of them outside that fit, it misses the free energy's thermal part by 12% on average (about 13-fold in a rate at 280 °C), and by far more with bulky ligands, so it's shifted to match a like calculated state where there is one. Every site is taken to cover 0.2 nm², to match the calculated one, to ignore its neighbours and to trap each molecule that strikes it while it's empty. Desorption follows from that by detailed balance. “At once” marks a constant over kT/h, about 10¹³ s⁻¹, where this theory fails and no spread is given. A reaction's rate is how fast an unreacted site is converted for good, if that were its only reaction. A product can fall back until its by-product leaves, or until a further step uses it up, which is assumed to take a second. Only the time that a site spends unreacted is counted, so a rate can exceed that step's. A layer's group that leaves as a molecule counts as lost only once it's in the gas. An H atom that splits off an arriving molecule on a metal is assumed not to return. The rate includes the wait for a molecule, so it can't exceed the collisions, and methods that all reach that limit may still differ on the barrier. Tunnelling, other conformers and a weakly bound molecule's free gliding are left out, so the spread isn't the whole error. These are single steps on an ideal face, and not rates of growth.", "celsius": [150, 250, 350], "pressures_Pa": {"precursor": 10, "inhibitor": 100, "co-reactant": 100}}, "surfaces": {"TiN(100)": {"is": "bare TiN(100)", "work_function_eV": {"r²SCAN+rVV10": 2.79}}, "SiO₂": {"is": "amorphous SiO₂ with 4.1 OH per nm²", "note": "This is one patch of 1.5 nm² of one glass, whose sites differ from each other and from other patches'. It has strained small rings, and hollows about 5 Å deep.", "slab's_band_edges_from_the_vacuum_eV": {"r²SCAN+rVV10": {"highest_filled": -8.15, "lowest_empty": -1.93}, "HSE06-D3(BJ)": {"highest_filled": -9.09, "lowest_empty": -1.75}}}}, "precursor_on_the_clean_surfaces": {"TiN(100)": {"cell": "1.16 nm², 104 atoms before the gas, 3×3 k-points and 540 eV", "doubts": ["Some of these results are doubtful; see the notes after them."], "whole_molecule": {"held_by": "4 bonds between its O and the face's Ti and 1 bond between its Ru and the face's N", "shortest_distances_Å": {"its O to the face's Ti": 1.73, "its Ru to the face's N": 1.98}, "its_most_stretched_bond": "Ru–O, by 22%", "bader_charge_of_the_bound_molecule_e": -2.63, "binding_energy_eV": {"r²SCAN+rVV10": -8.75, "rev-vdW-DF2": -7.29, "optB88-vdW": -7.72, "spread": "1.46 eV (17%)"}, "vibrations": "calculated", "desorption": {"log10_prefactor_per_second_at_250_C": 17.5, "log10_rate_constant_per_second": {"r²SCAN+rVV10": [-85.8, -66.1, -52.7], "rev-vdW-DF2": [-68.4, -51.9, -40.8], "optB88-vdW": [-73.5, -56.1, -44.3], "spread": [17.4, 14.2, 11.9]}}}, "fastest_reaction_by_r²SCAN+rVV10_at_250_C": {"equation": "RuO₄ → RuO₂* + O* + O*, in which further bonds part too", "doubts": ["Some of these results are doubtful; see the notes after them."], "sort": "scission of its Ru–O bond", "lengths_at_its_top_Å": {"Ru–O, parting": 2.93}, "bader_charge_of_the_gas's_atoms_at_its_end_e": -3.13, "reaction_energy_eV": {"r²SCAN+rVV10": -7.85, "rev-vdW-DF2": -6.43, "optB88-vdW": -6.95, "spread": "1.42 eV (18%)"}, "vibrations": "calculated", "log10_prefactor_per_second_at_250_C": 12.9, "notes_on_the_results": {"doubts": ["By r²SCAN+rVV10 at 250 °C its product mostly falls back, so its rate rests on the assumed further step, and would be higher if that is quicker.", "One of its bonds parts where no saddle was located, so its saddle is that of another stage.", "Bonds other than its own changed too, and the energies include that."]}}, "notes_on_the_results": {"doubts": ["The bound molecule has a bond far longer than in the gas (Ru–O, by 22%), so it's only loosely called whole."]}}, "SiO₂": {"cell": "1.45 nm², 101 atoms before the gas, 1×1 k-points and 540 eV", "whole_molecule": {"held_by": "no bond or hydrogen bond, going by distances", "shortest_distances_Å": {"its Ru to the face's O": 3.24}, "bader_charge_of_the_bound_molecule_e": -0.02, "binding_energy_eV": {"r²SCAN+rVV10": -0.64, "rev-vdW-DF2": -0.49, "optB88-vdW": -0.7, "HSE06-D3(BJ)": -0.7, "ωB97M-V": -0.62, "spread": "0.21 eV (33%)"}, "vibrations": "calculated", "desorption": {"log10_prefactor_per_second_at_250_C": 15.2, "log10_rate_constant_per_second": {"r²SCAN+rVV10": [8.9, 10.1, 10.9], "rev-vdW-DF2": [10.6, 11.5, 12.1], "optB88-vdW": [8.2, 9.5, 10.4], "HSE06-D3(BJ)": [8.2, 9.6, 10.5], "ωB97M-V": [9.1, 10.3, 11.1], "spread": [2.4, 2.0, 1.7]}}}, "fastest_reaction_by_r²SCAN+rVV10_at_250_C": {"equation": "O–H* + RuO₄ → O–RuO₃(OH)*", "doubts": ["Some of these results are doubtful; see the notes after them."], "sort": "addition of the face's O–H to its oxo ligand", "lengths_at_its_top_Å": {"O–H, parting": 1.39, "H–O, forming": 1.07, "Ru–O, forming": 2.22}, "bader_charge_of_the_gas's_atoms_at_its_end_e": -0.1, "reaction_energy_eV": {"r²SCAN+rVV10": 0.51, "rev-vdW-DF2": 0.62, "optB88-vdW": 0.41, "HSE06-D3(BJ)": 0.64, "ωB97M-V": 0.67, "spread": "0.26 eV (51%)"}, "vibrations": "calculated", "log10_prefactor_per_second_at_250_C": 11.0, "notes_on_the_results": {"doubts": ["By r²SCAN+rVV10 at 250 °C its product mostly falls back, so its rate rests on the assumed further step, and would be higher if that is quicker."]}}}}, "inhibitor_on_the_clean_surfaces": {"TiN(100)": {"cell": "1.16 nm², 104 atoms before the gas, 3×3 k-points and 510 eV", "whole_molecule": {"held_by": "1 bond between its S and the face's Ti", "shortest_distances_Å": {"its S to the face's Ti": 2.68}, "bader_charge_of_the_bound_molecule_e": -0.04, "binding_energy_eV": {"r²SCAN+rVV10": -1.06, "rev-vdW-DF2": -0.93, "optB88-vdW": -1.07, "spread": "0.14 eV (13%)"}, "vibrations": "calculated", "desorption": {"log10_prefactor_per_second_at_250_C": 17.6, "log10_rate_constant_per_second": {"r²SCAN+rVV10": [6.0, 8.3, 9.8], "rev-vdW-DF2": [7.6, 9.6, 10.8], "optB88-vdW": [5.9, 8.2, 9.7], "spread": [1.7, 1.4, 1.1]}}}, "fastest_reaction_by_r²SCAN+rVV10_at_250_C": {"equation": "BuSH → SBu* + H*, by S–H scission, with the H going to the face's N", "doubts": ["Some of these results are doubtful; see the notes after them."], "sort": "scission of its S–H bond at the face's N", "lengths_at_its_top_Å": {"S–H, parting": 1.55, "H–N, forming": 1.45}, "bader_charge_of_the_gas's_atoms_at_its_end_e": -0.27, "vibrations": "calculated and estimated", "log10_prefactor_per_second_at_250_C": 13.4, "notes_on_the_results": {"doubts": ["By r²SCAN+rVV10 at 250 °C its H could return within a second, so its rate holds only if that H is carried off."]}}, "other_reactions": [{"equation": "BuSH → SBu* + H*, by S–H scission, on the face's metal atoms"}, {"equation": "BuSH → SH* + C₄H₉*"}]}, "SiO₂": {"cell": "1.45 nm², 101 atoms before the gas, 1×1 k-points and 540 eV", "whole_molecule": {"held_by": "2 hydrogen bonds between its S and the face's H", "shortest_distances_Å": {"its S to the face's H": 2.17}, "bader_charge_of_the_bound_molecule_e": 0.09, "binding_energy_eV": {"r²SCAN+rVV10": -0.94, "rev-vdW-DF2": -0.9, "optB88-vdW": -1.14, "HSE06-D3(BJ)": -1.03, "ωB97M-V": -0.94, "spread": "0.24 eV (26%)"}, "vibrations": "calculated", "desorption": {"log10_prefactor_per_second_at_250_C": 17.4, "log10_rate_constant_per_second": {"r²SCAN+rVV10": [7.6, 9.5, 10.8], "rev-vdW-DF2": [8.1, 9.9, 11.1], "optB88-vdW": [5.2, 7.5, 9.1], "HSE06-D3(BJ)": [6.5, 8.6, 10.0], "ωB97M-V": [7.6, 9.5, 10.8], "spread": [2.9, 2.4, 2.0]}}}, "fastest_reaction_by_r²SCAN+rVV10_at_250_C": {"equation": "OH* + BuSH → SBu* + H₂O", "sort": "condensation of its S–H with the face's O–H group", "lengths_at_its_top_Å": {"S–H, parting": 1.68, "Si–O, parting": 1.74, "H–O, forming": 1.16, "Si–S, forming": 2.47}, "desorption_barrier_of_the_by_product_eV": {"r²SCAN+rVV10": 0.2, "rev-vdW-DF2": 0.06, "optB88-vdW": 0.13, "HSE06-D3(BJ)": 0.06, "ωB97M-V": 0.17, "spread": "0.14 eV (70%)"}, "vibrations": "calculated", "log10_prefactor_per_second_at_250_C": 11.9}, "other_reactions": [{"equation": "BuSH → SBu* + H*, by S–H scission, opening one of the face's Si–O bonds", "notes_on_the_results": {"doubts": ["At 250 °C its product mostly falls back.", "A path with a saddle 0.12 eV lower was passed over, for its poorer product or its other stages."]}}]}}, "inhibitor_layers": {"TiN(100)": {"form": "a layer of C₄H₉S from BuSH, held by S–Ti bonds (BuSH → C₄H₉S* + ½ H₂)", "doubts": ["Some of these results are doubtful; see the notes after them."], "molecules_in_the_cell": 10, "molecules_per_nm2": 5.6, "height_Å": 7.6, "bonds_to_the_face": {"S–Ti": {"for_each_molecule": 1.8, "mean_Å": 2.59}}, "share_of_the_face_hidden_from_above": 1.0, "widest_opening_from_above_Å": 0.1, "widest_opening_with_one_missing_Å": 0.3, "energy_of_adding_the_first_eV": {"r²SCAN+rVV10": -1.57, "rev-vdW-DF2": -1.33, "optB88-vdW": -1.49, "spread": "0.24 eV (15%)"}, "loss_by_heat": {"equation": "C₄H₉S* → C₄H₉* + S*", "doubts": ["Like thiolates on this face pass their alkyl to a neighbour's S, over far lower tops. No such path was calculated here, so the layer may go sooner than this.", "Some of these results are doubtful; see the notes after them."], "reaction_energy_eV": {"r²SCAN+rVV10": 2.25, "rev-vdW-DF2": 2.47, "optB88-vdW": 2.38, "spread": "0.22 eV (10%)"}, "vibrations": "calculated and estimated", "notes_on_the_results": {"doubts": ["By r²SCAN+rVV10 at 250 °C its product mostly falls back, so its rate of crossing is an upper limit on its decomposing by this path.", "A stretch of its way has no located saddle, and a higher one may lie there.", "In C₄H₉S* → C₄H₉* + S* nothing was followed to the gas. Its products lie where the path ended, which may be far above their lowest places. So the molecule may decompose nearly as fast as it crosses that top.", "The layer is crowded, in that its weakest molecule gains up to 0.6 eV less than a lone one in r²SCAN+rVV10. Any one molecule's loss can relieve that, so a fast loss may only thin the layer."]}}, "loss_by_H₂": {"equation": "C₄H₉S* + H₂ → BuSH + H* (one of its paths)", "doubts": ["Some of these results are doubtful; see the notes after them."], "vibrations": "calculated", "notes_on_the_results": {"doubts": ["A stretch of its way has no located saddle, and a higher one may lie there.", "This is of H₂'s binding. No bound state of the whole molecule was found.", "The layer is crowded, in that its weakest molecule gains up to 0.6 eV less than a lone one in r²SCAN+rVV10. Any one molecule's loss can relieve that, so a fast loss may only thin the layer."]}}, "notes_on_the_results": {"doubts": ["The program warned of the cell with 8 molecules (density in vacuum).", "The program warned of the cell with 10 molecules (density in vacuum).", "The program warned of the cell with 11 molecules (density in vacuum)."]}}, "SiO₂": {"form": "a layer of C₄H₉S from BuSH, held by S–Si bonds, in place of some of the face's OH (BuSH + OH* → C₄H₉S* + H₂O)", "molecules_in_the_cell": 5, "molecules_per_nm2": 3.4, "height_Å": 3.5, "bonds_to_the_face": {"S–Si": {"for_each_molecule": 1.0, "mean_Å": 2.11}}, "share_of_the_face_hidden_from_above": 0.94, "widest_opening_from_above_Å": 1.6, "widest_opening_with_one_missing_Å": 2.4, "face's_protons_left_in_the_cell": {"O–H": 1}, "energy_of_adding_the_first_eV": {"r²SCAN+rVV10": 0.24, "rev-vdW-DF2": 0.19, "optB88-vdW": 0.06, "HSE06-D3(BJ)": 0.06, "ωB97M-V": 0.2, "spread": "0.18 eV (75%)"}, "notes_on_the_results": {"doubts": ["By r²SCAN+rVV10 this form wouldn't be taken up in 100 s at 100 Pa and then stay for a second, between 100 and 300 °C, so the layer may not form.", "At 200 °C, with the inhibitor at 100 Pa and what it gives off at 0.1 Pa, this layer's free energy is about 1.7 eV a cell above that of the clean face, by r²SCAN+rVV10 and a lone molecule's thermal terms. So it would fill only with more of the inhibitor, or less of that gas."]}}}, "precursor_on_a_full_layer": {"TiN(100)": {"cell": "1.78 nm², with 300 atoms in the slab and its layer, 2×2 k-points and a cutoff of 540 eV", "whole_molecule": {"held_by": "no bond or hydrogen bond, going by distances", "shortest_distances_Å": {"its O to an inhibitor's H": 2.31}, "height_of_its_Ru_above_the_undisturbed_layer's_highest_heavy_atom_Å": 2.4, "bader_charge_of_the_bound_molecule_e": -0.39, "binding_energy_eV": {"r²SCAN+rVV10": -0.6, "rev-vdW-DF2": -0.47, "optB88-vdW": -0.61, "spread": "0.14 eV (23%)"}, "vibrations": "estimated", "desorption": {"log10_prefactor_per_second_at_250_C": 15.4, "log10_rate_constant_per_second": {"r²SCAN+rVV10": [9.5, 10.7, 11.4], "rev-vdW-DF2": [11.2, 12.0, 12.5], "optB88-vdW": [9.4, 10.6, 11.3], "spread": [1.8, 1.4, 1.2]}}}, "notes_on_the_results": {"doubts": ["The search met a form of the layer that lies 0.61 eV below the one that it was given, and its energies count from that."]}}, "SiO₂": "It wasn't calculated, since this layer isn't shown to stay at any of these temperatures, by any of the methods."}, "precursor_on_a_layer_with_one_molecule_missing": {"TiN(100)": {"cell": "1.78 nm², with 286 atoms in the slab and its layer, 2×2 k-points and a cutoff of 540 eV", "doubts": ["Some of these results are doubtful; see the notes after them."], "not_searched": ["No further reaction was searched, since in the learned potential the precursor reacts freely with the face itself."], "whole_molecule": {"held_by": "the charge that it has traded with the surface, with no bond or hydrogen bond, going by distances", "shortest_distances_Å": {"its O to an inhibitor's H": 2.45}, "height_of_its_Ru_above_the_undisturbed_layer's_highest_heavy_atom_Å": 0.9, "bader_charge_of_the_bound_molecule_e": -0.46, "binding_energy_eV": {"r²SCAN+rVV10": -0.86, "rev-vdW-DF2": -0.68, "optB88-vdW": -0.88, "spread": "0.20 eV (23%)"}, "vibrations": "estimated", "desorption": {"log10_prefactor_per_second_at_250_C": 15.4, "log10_rate_constant_per_second": {"r²SCAN+rVV10": [6.4, 8.2, 9.3], "rev-vdW-DF2": [8.6, 9.9, 10.8], "optB88-vdW": [6.3, 8.1, 9.2], "spread": [2.3, 1.8, 1.6]}}}, "notes_on_the_results": {"doubts": ["The bound precursor is partly or wholly an ion, with no bond to the face or the layer. Such ions repel, so this binding holds only for about one to a cell, and doesn't show that they would fill the sites. No hybrid checked that transfer of charge, which semilocal functionals tend to overstate.", "The search met a form of the layer that lies 0.19 eV below the one that it was given, and its energies count from that."]}}, "SiO₂": "It wasn't calculated, since this layer isn't shown to stay at any of these temperatures, by any of the methods."}, "comparison": {"about": "These are calculated steps on ideal slabs, and no forecast of whether or where a film grows, even where the methods agree. A rule that we built on such steps called 22 of 50 published cases of selective deposition rightly (44%), where always saying “no selectivity” gets 25. What follows comes from the same states as the rates above. The precursor's uptake is how often an empty site gains it for at least a second. Where the bound molecule stays that long, every collision is assumed to count, less any that a calculated saddle before that state turns back. Otherwise it's the collisions times the chance of its likeliest reaction that leaves its central atom there. It has a range where a product can fall back or carry that atom off, or where the whole molecule, if it ignored its neighbours, would fill most sites but leaves within a second, as the further step that uses that state up takes a second or no time. Where r²SCAN+rVV10 has a by-product leave within that second, its calculated exit is the further step, and gives no range. By our own criterion the inhibitor stays where a lone molecule takes the layer's form within 100 s at 100 Pa, and then can't return to the gas within a second. A form that loses an H to a metal, or an acidic one to a bare metallic nitride's N or a metal's adsorbed O (whose hop to the metal is assumed), stays instead unless it's over 0.2 eV uphill in free energy, with that H adsorbed or gone as H₂ at 0.1 Pa, and always where we lack the H's energy. The layer is then taken to be complete, unless heat removes one of its molecules, or takes one over the top of a scission on a metal (other than a β hydrogen's), within a second, which may only thin it, and the precursor then has no rate. Nor has it where a form that wouldn't last crosses such a top, or loses one of two fragments other than H, sooner than it returns to the gas. Otherwise, where no form stays the surface is taken to be clean, though a few molecules may still break there, and where only another form does, whose layer wasn't calculated, the precursor has no rate. A layer is full by our own cut-off on what a further molecule gains, and a missing molecule's site is as it was before the inhibitor came. Further bonds, cross-links and reactions of a molecule's leftover ligands are left out, and only a few sorts of loss were searched. A form that has given off a by-product is assumed not to return, though on a hydroxylated oxide it might, by taking a neighbouring OH's proton.", "the_inhibitor's_fate": {"TiN(100)": {"note": "These leave out a possible way of decomposing, which wasn't searched.", "r²SCAN+rVV10": ["stays", "stays", "stays"], "rev-vdW-DF2": ["stays", "stays", "stays"], "optB88-vdW": ["stays", "stays", "stays"]}, "SiO₂": {"r²SCAN+rVV10": ["reacts too slowly to stay", "reacts too slowly to stay", "reacts too slowly to stay"], "rev-vdW-DF2": ["reacts too slowly to stay", "reacts too slowly to stay", "reacts too slowly to stay"], "optB88-vdW": ["reacts too slowly to stay", "reacts too slowly to stay", "reacts too slowly to stay"], "HSE06-D3(BJ)": ["reacts too slowly to stay", "reacts too slowly to stay", "reacts too slowly to stay"], "ωB97M-V": ["reacts too slowly to stay", "reacts too slowly to stay", "reacts too slowly to stay"]}}, "log10_of_the_precursor's_uptake_on_TiN(100)_over_that_on_SiO₂": {"without the inhibitor": {"r²SCAN+rVV10": ["11.3 to 23.4", "10.0 to 22.0", "9.1 to 21.1"], "rev-vdW-DF2": ["12.2 to 24.7", "10.7 to 23.1", "9.6 to 21.9"], "optB88-vdW": ["10.1 to 22.2", "9.0 to 21.1", "8.2 to 20.3"], "spread": [2.5, 2.0, 1.6]}}, "at_250_C": {"the inhibitor": "By r²SCAN+rVV10, on TiN(100) the inhibitor stays, and on SiO₂ it reacts too slowly to stay. On TiN(100) the layer's form lasts only if the H that it loses is carried off. On TiN(100) the layer may decompose far sooner than calculated, by a scission that wasn't searched.", "without the inhibitor": "By r²SCAN+rVV10, on TiN(100) the precursor binds by 8.8 eV and stays, and is assumed to be taken up at every collision, which is an upper limit, as any barrier on its way in is left out. On TiN(100) its bound state already has a bond far longer than in the gas, and so is partly reacted. On SiO₂ the precursor is taken up by reacting (O–H* + RuO₄ → O–RuO₃(OH)*), at under 10^-10 s⁻¹, or at about 10^-6 s⁻¹ if that product, which can fall back, is used up at once. Its calculated uptake is at least tenfold faster on TiN(100) by all 3 methods."}}, "run_times": {"about": "Measured hours of all the calculations that this pair draws on, most of which other records share. A card is a GPU.", "programs": ["dft", "dft", "PET-MAD-S 1.6.0", "dft-python", "simple-dftd3 1.7"], "r²SCAN+rVV10": {"core_hours": 1827.7}, "rev-vdW-DF2": {"core_hours": 201.98}, "optB88-vdW": {"core_hours": 197.9}, "HSE06-D3(BJ)": {"core_hours": 0.19, "card_hours": 0.12}, "ωB97M-V": {"core_hours": 0.61, "card_hours": 0.2}, "searches, and other runs": {"core_hours": 919.29, "card_hours": 0.21}}}